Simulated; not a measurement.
{"formula": "Sc6Pd7Al16", "space_group": "Fm-3m", "property": "magnetic ground state among collinear orders", "method": {"name": "r²SCAN", "program": "dft", "known_error": "On metals with no moment on V to Ni or in an f shell in our tests, it told rightly whether a magnet has a net moment or is an antiferromagnet in 4 of 7, gave moments to 7 of 18 that have no magnetic order, and made weak magnets' moments several times too large. Its competing phases and elements may have used one too. Put on one zero, their energies agreed within 0.13 meV per atom in nine of ten, but about one magnetic run in fifty ended in another state."}, "notes": ["The moments are spins alone, and a site's is that within a sphere whose radius is about 0.4 of its atom's shortest bond.", "The polarisation is averaged over about 0.1 eV."], "caution": "Some of these results are doubtful; see the notes after them.", "structure": {"cell": {"a": 12.408}, "sites": [["Sc", "24e", 0.308, 0, 0], ["Pd", "4a", 0, 0, 0], ["Pd", "24d", 0, 0.25, 0.25], ["Al", "32f", 0.1202, 0.1202, 0.1202], ["Al", "32f", 0.3327, 0.3327, 0.3327]], "relaxed_in": "r²SCAN", "starting_structure": "a calculated one from the Materials Project"}, "values": {"magnetic_order": "ferromagnetic", "kind_of_order_is_decided_in_this_method": false, "net_moment_μB_per_formula_unit": 3.38, "magnetisation_T": 0.082, "site_moments_μB": {"Sc": 0.28}, "spin_polarisation_at_fermi_level_percent": 12, "list_of_orders": [{"order": "parallel spins", "energy_meV_per_magnetic_atom": 0}, {"order": "spins opposed in half of the Sc–Sc pairs at 5.40 Å", "energy_meV_per_magnetic_atom": 1.1}, {"order": "spins opposed in 2/3 of the Sc–Sc pairs at 5.40 Å", "energy_meV_per_magnetic_atom": 2.7}, {"order": "no moments", "energy_meV_per_magnetic_atom": 9.7}]}, "ground_state": {"method": "r²SCAN", "program": "dft", "energy_above_hull_meV_per_atom": 6}, "notes_on_the_results": {"notes": ["By their coarse meshes of k-points, the list's energies can be several meV off.", "The magnetic order is undecided, since the lowest states are too close to rank with confidence. One of them has opposed spins and no net moment, and the values are for another. DFT often gives a metal weak moments that the real one lacks, so this one's may not be real.", "No state is clearly lower than this one, of those found from 12 collinear starts. The list's distances and energies, per Sc, are from rougher runs with fewer k-points, on the structure relaxed from parallel spins. With the full k-points, and relaxed only where that promised a gain, the best other state lies 0.2 meV per Sc lower. That is so slight that parallel spins are shown by convention."]}}